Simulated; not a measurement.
{"formula": "Rb4K2Fe2O5", "space_group": "C2/m", "property": "electronic permittivity and Born charges", "method": {"name": "HSE06 perturbation theory, with the ions held, on the structure from r²SCAN+U (U = 2.5 eV on Fe), in its magnetic order", "program": "dft", "known_error": "In our tests of HSE06 on 15 magnetic insulators, beside four in which it gave no value or didn't finish, the electronic permittivity was typically 6% from the measured one, and no crystal's mean error was much over 10%, except in two compounds of Eu, whose values were 20 and 51% too high."}, "notes": ["The indices and the reflectance, at normal incidence, hold well below the gap and above the vibrations, and the polarisability is by Clausius and Mossotti's relation. A single permittivity is a mean over directions, and the single index and the reflectance follow from the mean electronic permittivity. The principal indices are listed lowest first, and the birefringence is their spread.", "Tensors have x along a and y in the plane of a and b, and a Born tensor is that of the atom at its site's listed position, with a row for each direction of the field. An element's sites are numbered in the structure's order.", "The structure's stability wasn't tested in HSE06.", "The remaining notes are on the crystal's structure and ground state.", "In our tests on oxides, the gap in r²SCAN with a U missed measured ones by 0.5 eV on average, and was about as often too wide as too narrow.", "r²SCAN+U can choose the wrong magnetic order, or give one to a crystal that really has none."], "values": {"electronic_permittivity": 3.05, "refractive_index": 1.75, "principal_refractive_indices": [1.714, 1.746, 1.778], "birefringence": 0.064, "reflectance_below_the_gap": 0.074, "electronic_polarisability_Å3_per_formula_unit": 27.0, "electronic_permittivity_tensor": [[3.1, 0, -0.06], [0, 2.94, 0], [-0.06, 0, 3.1]], "born_charges_e": [{"site": "Rb1", "mean": 1.14, "tensor": [[1.06, 0, -0.05], [0, 1.31, 0], [0, 0, 1.05]]}, {"site": "Rb2", "mean": 1.21, "tensor": [[1.33, 0, -0.01], [0, 1.01, 0], [-0.02, 0, 1.29]]}, {"site": "K", "mean": 1.14, "tensor": [[1.12, 0, 0.01], [0, 1.14, 0], [-0.03, 0, 1.17]]}, {"site": "Fe", "mean": 1.08, "tensor": [[0.7, 0, 1.5], [0, 1.95, 0], [1.49, 0, 0.59]]}, {"site": "O1", "mean": -1.71, "tensor": [[-1.86, 0, -1.38], [0, -1.42, 0], [-1.42, 0, -1.85]]}, {"site": "O2", "mean": -1.86, "tensor": [[-1.65, -0.41, -0.38], [-0.32, -2.35, -0.24], [-0.36, -0.29, -1.59]]}]}, "structure": {"cell": {"a": 6.903, "b": 11.776, "c": 6.854, "beta": 90.56}, "sites": [["Rb", "4g", 0, 0.2421, 0], ["Rb", "4i", 0.3336, 0, 0.6815], ["K", "4h", 0, 0.2213, 0.5], ["Fe", "4i", 0.1978, 0, 0.195], ["O", "2a", 0, 0, 0], ["O", "8j", 0.2048, 0.3626, 0.712]], "relaxed_in": "r²SCAN+U (U = 2.5 eV on Fe)", "starting_structure": "a calculated one from the Open Quantum Materials Database"}, "ground_state": {"method": "r²SCAN+U", "program": "dft", "energy_above_hull_meV_per_atom": 0, "magnetic_order": "antiferromagnetic"}, "run_times": {"this_property": ["HSE06 single point (26 atoms, 8 k-points, spin-polarised): 5.7 min on 16 vCPUs (AMD EPYC).", "HSE06 DFPT permittivity and Born charges with their ground state (26 atoms, 8 k-points, further k-points of its own for the field's response, spin-polarised): 11 min on 32 vCPUs (Intel Xeon).", "Together these used 7.5 vCPU-hours."]}}